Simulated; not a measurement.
{"formula": "Gd5CuBi3", "space_group": "P6_3/mcm", "property": "magnetic ground state among collinear orders", "method": {"name": "r²SCAN+rVV10", "program": "dft", "known_error": "On compounds whose moments are Gd's in our tests, it told rightly whether a magnet has a net moment or is an antiferromagnet in 74 of 88, and gave a net moment to 14 of the 68 antiferromagnets. Its competing phases and elements may have used any of our builds. Put on one zero, their energies agreed within 0.13 meV per atom in nine of ten, but about one magnetic run in fifty ended in another state."}, "notes": ["The moments are spins alone, and a site's is that within a sphere whose radius is about 0.4 of its atom's shortest bond.", "A label such as Gd1 counts that element's sites, in the structure's order.", "The values with spin–orbit coupling rest on a further run, with no atom moved and the spins started along c. All the others leave it out.", "The polarisation is averaged over about 0.1 eV."], "caution": "Some of these results are doubtful; see the notes after them.", "values": {"magnetic_order": "ferromagnetic", "kind_of_order_is_decided_in_this_method": true, "net_moment_μB_per_formula_unit": 39.8, "magnetisation_T": 1.9, "site_moments_μB": {"Gd1": 7.64, "Gd2": 7.3, "Cu": 0.14, "Bi": -0.15}, "spin_polarisation_at_fermi_level_percent": 64, "with_spin_orbit": {"sizes_of_spin_moments_μB": {"Gd": {"from": 7.27, "to": 7.62}}, "net_spin_moment_μB_per_formula_unit": 39.74}, "without_it_on_the_same_k_points": {"sizes_of_spin_moments_μB": {"Gd": {"from": 7.3, "to": 7.64}}, "net_spin_moment_μB_per_formula_unit": 39.8}, "list_of_orders": [{"order": "parallel spins", "energy_meV_per_magnetic_atom": 0}, {"order": "spins opposed in none of the Gd1–Gd1 pairs at 3.23 Å, 1/3 of the Gd1–Gd2 pairs at 3.88 Å and 1/3 of the Gd2–Gd2 pairs at 4.02 Å", "energy_meV_per_magnetic_atom": 61}, {"order": "spins opposed in none of the Gd1–Gd1 pairs at 3.23 Å, 2/3 of the Gd1–Gd2 pairs at 3.88 Å and 2/3 of the Gd2–Gd2 pairs at 4.02 Å", "energy_meV_per_magnetic_atom": 93}, {"order": "spins opposed in all of the Gd1–Gd1 pairs at 3.23 Å, half of the Gd1–Gd2 pairs at 3.88 Å and none of the Gd2–Gd2 pairs at 4.02 Å", "energy_meV_per_magnetic_atom": 108}]}, "structure": {"cell": {"a": 9.345, "c": 6.464}, "sites": [["Gd", "4d", "1/3", "2/3", 0], ["Gd", "6g", 0.2567, 0, 0.25], ["Cu", "2b", 0, 0, 0], ["Bi", "6g", 0.6138, 0, 0.25]], "relaxed_in": "r²SCAN+rVV10", "starting_structure": "a calculated one from the Materials Project"}, "ground_state": {"method": "r²SCAN+rVV10", "program": "dft", "energy_above_hull_meV_per_atom": 0}, "notes_on_the_results": {"notes": ["By their coarse meshes of k-points, the list's energies can be several meV off.", "This is the lowest state found from 11 collinear starts. The list's distances and energies, per Gd, are from rougher runs with fewer k-points, on the structure relaxed from parallel spins. With the two compared states relaxed and with the full k-points, the best other state lies 60 meV per Gd higher. The list leaves out further states, from +93 up.", "r²SCAN+rVV10 can choose the wrong magnetic order in a metal."]}}